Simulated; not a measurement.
{"formula": "HfCo6Zn6", "space_group": "Immm", "property": "Bader charges", "method": {"name": "r²SCAN, with Bader's analysis of the density", "program": "our DFT code", "known_error": "In our tests on over 100 crystals, our DFT code's and VASP's mean charges of an element differed by 0.01 e in the median, and by about 0.3 e at most, in perchlorates, where our DFT code's match a calculation with all the electrons."}, "notes": ["Sites are numbered by element in the order of the structure's list, and are given only where an element's atoms differ by 0.05 e or more.", "A Bader charge is not an oxidation state: in a salt it's usually smaller, and in an alloy it also counts how the atoms share the space.", "Our own script averages the atoms' charges, and gives any maximum of the density on a bond between two like atoms of a non-metal or metalloid to those atoms.", "Electrons between the atoms, as in an electride, count as an atom's unless the density has a maximum there.", "The values leave out spin–orbit coupling.", "The remaining notes are on the crystal's structure and ground state.", "r²SCAN puts the magnetic metals Cr, Fe and Co too low in energy beside many of their compounds, so one that has been made can seem unstable, most of all where that element is among its competing phases.", "r²SCAN can give a metal moments that are too large, or that the real one lacks, and can choose the wrong order."], "values": {"mean_charges_e": {"Hf": 1.67, "Co": -0.25, "Zn": -0.03}, "charges_of_unlike_sites_e": {"Zn1": 0.0, "Zn2": 0.02, "Zn3": -0.11}, "mean_basin_volumes_Å3": {"Hf": 14.4, "Co": 12.5, "Zn": 13.3}}, "structure": {"cell": {"a": 4.805, "b": 8.423, "c": 8.372}, "sites": [["Hf", "2a", 0, 0, 0], ["Co", "4h", 0, 0.2673, 0.5], ["Co", "8k", 0.25, 0.25, 0.25], ["Zn", "4g", 0, 0.3356, 0], ["Zn", "4i", 0, 0, 0.3472], ["Zn", "4j", 0.5, 0, 0.1937]], "relaxed_in": "r²SCAN", "starting_structure": "a calculated one from the Alexandria database"}, "ground_state": {"method": "r²SCAN", "program": "our DFT code", "energy_above_hull_meV_per_atom": 26, "magnetic_order": "ferromagnetic"}, "run_times": {"this_property": ["Our DFT code, r²SCAN single point with Bader charges (13 atoms, 500 k-points, spin-polarised): 65 s on 16 vCPUs (Intel Xeon)."]}}